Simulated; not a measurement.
{"step": "Ta(CH3)Cl2* → Ta(CH3)Cl* + Cl*", "face": "TaSi₂(10-12)", "about": "Part of a network of reactions for the thermal atomic layer deposition of TaSi2 on itself. The slab was cut from the crystal at rev-vdW-DF2's lattice (a = 4.800, c = 6.586 Å), and is 7.6 Å thick, with its lowest 52% of atoms held and Si outermost. In rev-vdW-DF2 it had the lowest surface energy of 24 endings of 6 low-index faces that aren't polar, each in its smallest cell, at chemical potentials midway between those of the film's equilibria with its two neighbouring solids. In rev-vdW-DF2's tests of this slab with Cl, CO and an adatom, a finer k-mesh than the energies' moved an energy of adsorption by up to 0.009 eV (0.6%), a wider cell (where the site was the same) by 0.01 eV (0.7%), and more held layers by 0.06 eV (3.8%), where the percentages are of those energies' mean size.", "method": "Plane-wave PAW DFT in our DFT code. rev-vdW-DF2 made the structures and vibrations, from starts that learned potentials proposed, and r²SCAN+rVV10, optB88-vdW and RPBE are single points on those structures. optB88-vdW is close kin to rev-vdW-DF2, so their agreement shows little, and RPBE has no dispersion, so it binds large fragments too weakly. A star marks what is adsorbed. Each fragment is alone in its cell on a clean face, where a film that grows is crowded and rough. Energies are electronic, with no zero-point energy unless they say so. The slab is Ta27Si60, with its lowest 45 atoms held, in a cell of 1.53 nm² by 25 Å, with a dipole correction. Its k-mesh is 2×2 shifted for structures and 3×3 shifted for energies, which are extrapolated from a Gaussian smearing of 0.2 eV. Each energy had a search for lower electronic states. rev-vdW-DF2's also tested for a magnet, and the other methods have spin only where it found one. Wavenumbers are with the slab held still, so by the reduced mass the stretch of a bond to one of its atoms is too low, by up to about half where that atom is much the lighter. Reactants and products are each at their lowest found, and apart, from runs that aren't among those timed here. Atoms count as bonded within 1.22 times the sum of their covalent radii plus 0.1 Å, and hollows of different stacking aren't told apart.", "search": "The learned potential PET-MAD began 18 scans and 40 guesses with the bonds half made, and refined the lowest, which it also tried at 24 other places. Another learned potential climbed from 32 copies of the lowest tops. DFT tried 3 of the lowest paths, and a lower one may exist. Moves between sites and conformers are taken to be faster than the step. One calculator jumped between all these structures, which is the likely cause of any warning on its trajectory's energy.", "known_errors": ["Against 15 barriers of small molecules on Ru, Rh, Ir and NiAl, derived from measurements (three are those of functionals that match molecular beams, one of them RPBE), the mean absolute error was 0.41 eV (46% of the mean size) in rev-vdW-DF2, 0.50 (55%) in r²SCAN+rVV10, 0.35 (39%) in optB88-vdW and 0.16 (18%) in RPBE. On average rev-vdW-DF2 put the 7 from the gas 0.56 eV (77%) too low, the 5 splittings on the surface 0.29 eV (31%) too low and the 3 recombinations 0.28 eV (22%) too high. In rev-vdW-DF2, 29 differences between them of over 0.2 eV (0.87 on average) were 58% off, and 86% had the right sign. So rev-vdW-DF2 missed our pass mark (0.2 eV and 25%, with differences under 50% off and 85% right in sign). RPBE met it. Trends between faces are barely tested. No measured case had a halogen, a precursor or a large ligand, or was on Mo or a silicide.", "In all 26 whole reactions that were checked against tabulated enthalpies (of metal halides, carbonyls and RuO₄), all four methods put the way from the gaseous precursor to the film too far uphill, by a mean 1.6 to 1.9 eV a molecule (47% to 57% of the mean size). Their spread doesn't show this error, and how it's shared among the steps is unknown.", "A random 162 steps were searched again on PET-MAD alone, about three times as hard and from another seed. In rev-vdW-DF2 its top was over 0.1 eV lower (about 14% of a typical barrier) in 24, and that much higher in 11. Only 10 of the lower ones were converged saddles that lead to the products, and those were at most 0.5 eV lower.", "As a test of the program alone, VASP made r²SCAN+rVV10 single points on the same structures for 1099 steps of smaller fragments without spin. Its barriers differed from our DFT code's by a mean 0.004 eV (0.6% of their mean size), and by at most 0.03."], "outcome": "The top is a saddle that was converged on DFT's forces, with a negative curvature along its mode. DFT relaxations from its two sides gave the structures before and after it. Those could stop at 0.05 eV/Å, so either may be a shelf and no true minimum.", "top_above_the_reactants_eV": {"rev-vdW-DF2": 0.47, "r²SCAN+rVV10": 0.63, "optB88-vdW": 0.48, "RPBE": 0.41, "range": "0.22 eV, 44% of their mean size (0.16 eV without RPBE)"}, "reaction_energy_eV": {"rev-vdW-DF2": 0.0, "r²SCAN+rVV10": 0.03, "optB88-vdW": 0.06, "RPBE": -0.07, "range": "0.13 eV, of values near zero (0.06 eV without RPBE)", "signs": "differ, but only by RPBE's"}, "rates": {"about": "By transition-state theory, at kT/h over the highest in free energy of the top and the two sides, with no tunnelling, diffusion or count of equivalent paths. Where two fragments meet, a constant is per site, and is to be multiplied by both coverages. The adsorbate's atoms vibrate harmonically on a rigid slab, with imaginary modes and those under 50 cm⁻¹ raised to that, which understates the entropy of what is loosely bound.", "°C": [200, 300, 400], "forward": {"rev-vdW-DF2_zero_point_change_to_the_top_eV": -0.02, "rev-vdW-DF2_prefactor_over_the_top_at_300_°C_per_s": "7.5e+12", "log10_rate_constant_per_s": {"rev-vdW-DF2": [8.1, 9.0, 9.6], "r²SCAN+rVV10": [6.4, 7.6, 8.4], "optB88-vdW": [7.9, 8.8, 9.4], "RPBE": [8.7, 9.5, 10.0], "range": [2.3, 1.9, 1.6], "range_without_RPBE": [1.7, 1.4, 1.2]}}, "backward": {"rev-vdW-DF2_zero_point_change_to_the_top_eV": -0.01, "rev-vdW-DF2_prefactor_over_the_top_at_300_°C_per_s": "4.6e+12", "log10_rate_constant_per_s": {"rev-vdW-DF2": [7.9, 8.7, 9.3], "r²SCAN+rVV10": [6.5, 7.6, 8.3], "optB88-vdW": [8.2, 9.0, 9.6], "RPBE": [7.7, 8.6, 9.2], "range": [1.7, 1.4, 1.3], "range_without_RPBE": [1.7, 1.4, 1.3]}}}, "in_rev-vdW-DF2": {"apart": {"Ta(CH3)Cl2*": "Ta to 4 Si and 2 Ta; C to 1 Ta; H to 1 Ta; Cl to 1 Ta", "Ta(CH3)Cl*": "Ta to 4 Si and 2 Ta; C to 1 Ta; H to 1 Ta", "Cl*": "Cl to 1 Si and 1 Ta"}, "along_the_path": {"before": {"eV_against_the_top_on_the_structures_mesh": -0.46, "parting_Ta1–Cl7_Å": 2.5, "bonded": "Ta to 4 Si and 2 Ta; C to 1 Ta; H to 1 Ta; Cl to 1 Ta"}, "top": {"eV_against_the_top_on_the_structures_mesh": 0.0, "parting_Ta1–Cl7_Å": 3.44, "bonded": "Ta to 4 Si and 2 Ta; C to 1 Ta; H to 1 Ta; Cl to 1 Ta"}, "after": {"eV_against_the_top_on_the_structures_mesh": -0.42, "parting_Ta1–Cl7_Å": 4.29, "bonded": "Ta to 4 Si and 2 Ta; C to 1 Ta; H to 1 Ta; Cl to 1 Si and 1 Ta"}}, "at_the_top": {"bonds_to_the_slab_Å": {"Ta1–Si(s)": [2.58, 2.61, 2.62, 2.83], "Ta1–Ta(s)": [2.97, 3.37], "C2–Ta(s)": [2.63], "H4–Ta(s)": [2.24], "Cl7–Ta(s)": [2.51]}, "own_bonds_Å": {"Ta1–C2": 2.22, "C2–H3": 1.1, "C2–H4": 1.13, "C2–H5": 1.1, "Ta1–Cl6": 2.32}, "bader_charge_e": -0.27, "bader_charges_e": {"Ta1": 1.38, "C2": -0.49, "H3": 0.03, "H4": -0.03, "H5": 0.03, "Cl6": -0.57, "Cl7": -0.61}, "work_function_eV": {"clean": 4.94, "with_it": 5.03}, "d_band_centre_of_the_bonded_atoms_when_clean_eV": 0.62, "largest_move_of_a_slab_atom_Å": 0.21, "wavenumbers_cm-1": "88i 58 64 85 91 118 138 167 240 242 305 351 450 609 678 1236 1307 1383 2645 2908 2988", "structure_Å": "Ta1 0.00 0.00 1.00; C2 0.39 1.99 1.91; H3 1.29 1.88 2.54; H4 0.52 3.02 1.46; H5 -0.51 2.12 2.54; Cl6 0.48 -1.21 2.93; Cl7 -3.19 -1.01 1.81; Si(s) -0.31 -0.17 -1.58; Ta(s) 0.50 2.39 -0.69; Ta(s) -2.70 -1.16 -0.64; Si(s) 1.54 -1.72 -0.63; Si(s) 2.32 0.60 -0.08; Si(s) -1.97 1.32 0.00"}}, "doubts": ["Some of these results are doubtful; see the notes after them."], "notes_on_the_results": {"doubts": ["Ta(CH3)Cl2* moves distant atoms of the slab by up to 0.91 Å, so its energy may include a change of the face itself."]}, "run_times": ["a search for a fragment's poses with the learned potential PET-MAD (94 atoms): 650 s on 16 vCPUs (Intel Xeon).", "a search for a step's saddles with the learned potential PET-MAD (94 atoms): 433 s on 16 vCPUs (AMD EPYC).", "rev-vdW-DF2 search for a saddle and its ends in our DFT code, with the learned potential PET-MAD choosing the steps (94 atoms): 1,148 s on 16 vCPUs (AMD EPYC).", "rev-vdW-DF2 relaxation of a slab in our DFT code (87 atoms): 36 s on 16 vCPUs (AMD EPYC).", "rev-vdW-DF2 single point on a slab in our DFT code, with a search for lower electronic states, 3 runs (87 to 94 atoms): 24 to 328 s each on 16 vCPUs (AMD EPYC).", "r²SCAN+rVV10 single point on a slab in our DFT code, with a search for lower electronic states, 2 runs (87 to 94 atoms): 135 to 189 s each on 16 vCPUs (AMD EPYC).", "optB88-vdW single point on a slab in our DFT code, with a search for lower electronic states, 2 runs (87 to 94 atoms): 43 to 140 s each on 16 vCPUs (AMD EPYC, Intel Xeon).", "RPBE single point on a slab in our DFT code, with a search for lower electronic states, 2 runs (87 to 94 atoms): 48 to 49 s each on 16 vCPUs (AMD EPYC).", "searches for saddles and their ends with a learned potential, and not DFT (94 atoms): 16 s on one shared H100.", "rev-vdW-DF2 force constants of an adsorbate by finite differences in our DFT code, 2 runs (94 atoms): 479 to 631 s each on 16 vCPUs (AMD EPYC, Intel Xeon)."]}